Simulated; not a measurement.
{"material": "Ca(001) on LaScO₃(100) (orthorhombic perovskite structure)", "family": "metal films on oxides and halides", "design": {"metal": "Ca(001)", "substrate": "LaScO3(100)"}, "interface": "Ca(001) on LaScO₃(100) (orthorhombic perovskite structure)", "metal_structure": "fcc", "model": "A clean film on a clean face, at 0 K. It is strained to a common cell with at least six of its atoms to a layer, and never to a smaller one or a multiple of that, even where the two lattices match, so it usually meets the face at many different sites. The work of adhesion is the work to part them, or twice the metal's surface energy if that is less. The contact angle follows from it by the Young–Dupré equation.", "method": "r²SCAN+rVV10 with PAW at 450 eV, in the DFT code. The learned potential PET-MAD searched for the face's reconstruction and the film's placing, and DFT relaxed the lowest that it found, with the ceramic's lower half held and the film's outer layers rigid. There is no dipole correction. Each material's crystal and surface energy, and an insulator's band edges, were calculated once beforehand, and aren't among this design's timed runs.", "check_against_measurements": {"summary": "The work of adhesion was compared with published wetting, mostly read at second hand (Harding 1970, Ogino 1973, Li 1992, Gladkikh 2015, and others). Nearly all is of liquid drops, whose works were divided by 0.78, the median ratio of the liquids' measured tensions to the calculated surface energies. On 46 pairs, changes were 0.73 J/m² off, against 0.84 for predicting none, but changes of substrate alone were no better than predicting none, and Fe, Co and Ni on silica came out about 1 J/m² too low. So the least change is supported only for a change of metal. A single contact angle, fitted to all pairs, does better, at 0.60. Pairs that reacted in the laboratory were left out, though some are allowed here, such as Ti on MgO. The angle was not scored, and the height and the barrier are unchecked. Three pairs that were found later, on Y₂O₃ and BaTiO₃, were missed by 0.4 to 0.6 J/m², and leave those figures nearly as they are. Only 16 of the listed crystals were compared, so the rest are unchecked, as are films of Sb, Bi and compounds.", "properties": {"work of adhesion": {"bar": "missed, with an error in a change of 0.73 J/m² where at most 0.45 was allowed, and 73% of signs right where 80% were needed", "least_change_taken_as_resolved": "0.8 J/m²"}}, "failed": {"a work of adhesion's change between two substrates": "an error in a change of 0.68 J/m², against a bar of 0.45 and 0.60 for predicting no change"}}, "caution": "Some of these results are doubtful; see the notes after them.", "work_of_adhesion_J_per_m2": 1.06, "work_to_part_J_per_m2": 1.06, "work_to_part_before_sides_relax_J_per_m2": 1.75, "work_to_part_by_PET_MAD_J_per_m2": 0.95, "given_back_as_sides_relax_J_per_m2": {"film": 0.19, "ceramic": 0.51}, "contact_angle_degrees": 23, "metal_surface_energy_J_per_m2": 0.55, "ceramic_surface_energy_mean_of_both_faces_J_per_m2": 1.45, "first_layer_above_highest_ceramic_atom_angstrom": 1.64, "first_layer_to_nearest_ceramic_atom": {"Ca–O": {"least_angstrom": 2.22, "mean_angstrom": 2.34, "film_atoms": 6, "film_atoms_near_the_least": 5, "near_means_within_angstrom": 0.35}, "Ca–La": {"least_angstrom": 3.42, "mean_angstrom": 3.69, "film_atoms": 6, "film_atoms_near_the_least": 5, "near_means_within_angstrom": 0.35}, "Ca–Sc": {"least_angstrom": 3.17, "mean_angstrom": 3.7, "film_atoms": 6, "film_atoms_near_the_least": 3, "near_means_within_angstrom": 0.35}}, "in_the_top_angstrom_of_a_cell_of_the_bare_face": "4 O, 1 La and 2 Sc", "area_angstrom2": 91.4, "film_principal_strains": [0.021, -0.0302], "angle_as_laid_between_film_shortest_in_plane_bond_and_face_shortest_repeat_degrees": 43.5, "k_mesh": [5, 2, 1], "electron_barrier_with_HSE06_edges_eV": 1.16, "ceramic_HSE06_gap_on_its_mesh_eV": 5.86, "barrier_range_over_the_middle_atoms_eV": 0.34, "barrier_definition": "The bulk's HSE06 conduction edge, lined up on the electrostatic potential at the slab's middle atoms, less the slab's r²SCAN+rVV10 Fermi level. The range is the span of those atoms' line-ups. That span is between single sites of a thin, relaxed slab, and isn't the mean's error. In 173 test designs the innermost atoms alone moved the mean by at most about 0.25 eV.", "bulk_HSE06_and_r2SCAN_edges_seconds_on_16_CPUs": 309, "crystals": ["LaScO₃ is indexed in Pnma, with a = 5.776 Å, b = 8.071 Å, c = 5.665 Å, as DFT relaxed it. It started from the Crystallography Open Database's entry 1532823, which PET-MAD relaxed first."], "structure_relaxed_by_PET_MAD": {"cell_angstrom": [[0.0, 5.665, 0.0], [-16.143, 0.0, 0.0], [0.0, 0.0, 32.059]], "elements": ["O", "O", "O", "O", "La", "La", "O", "O", "Sc", "Sc", "Sc", "Sc", "O", "O", "La", "La", "O", "O", "O", "O", "O", "O", "O", "O", "La", "La", "O", "O", "Sc", "Sc", "Sc", "Sc", "O", "O", "La", "La", "O", "O", "O", "O", "O", "O", "O", "O", "La", "La", "O", "O", "Sc", "Sc", "Sc", "Sc", "O", "O", "La", "La", "O", "O", "O", "O", "O", "O", "O", "O", "La", "La", "O", "O", "Sc", "Sc", "Sc", "Sc", "O", "O", "La", "La", "O", "O", "O", "O", "Ca", "Ca", "Ca", "Ca", "Ca", "Ca", "Ca", "Ca", "Ca", "Ca", "Ca", "Ca", "Ca", "Ca", "Ca", "Ca", "Ca", "Ca", "Ca", "Ca", "Ca", "Ca", "Ca", "Ca"], "positions_angstrom": [[-4.155, 0.891, 5.501], [-12.227, 0.891, 5.501], [-7.952, 0.891, 5.5], [-16.024, 0.891, 5.5], [-2.018, 0.109, 6.211], [-10.09, 0.109, 6.211], [-6.054, 3.338, 6.114], [-14.126, 3.338, 6.114], [-16.042, 2.668, 6.434], [-7.97, 2.668, 6.434], [-4.138, 2.668, 6.433], [-12.209, 2.668, 6.433], [-2.018, 2.457, 6.499], [-10.09, 2.457, 6.499], [-6.055, 5.635, 6.536], [-14.126, 5.635, 6.536], [-3.653, 4.466, 7.526], [-11.725, 4.466, 7.526], [-0.382, 4.466, 7.526], [-8.454, 4.466, 7.526], [-4.447, 1.719, 8.154], [-12.518, 1.719, 8.154], [-7.659, 1.718, 8.153], [-15.73, 1.718, 8.153], [-2.019, 2.933, 8.971], [-10.09, 2.933, 8.971], [-6.054, 5.099, 9.076], [-14.125, 5.099, 9.076], [-16.12, 5.636, 9.234], [-8.049, 5.636, 9.234], [-4.059, 5.636, 9.233], [-12.13, 5.636, 9.233], [-2.018, 0.529, 9.326], [-10.09, 0.529, 9.326], [-6.054, 2.774, 9.602], [-14.125, 2.774, 9.602], [-3.618, 3.99, 10.446], [-11.69, 3.99, 10.446], [-0.418, 3.99, 10.446], [-8.489, 3.99, 10.446], [-4.436, 1.124, 11.055], [-12.507, 1.153, 10.995], [-7.663, 1.12, 11.037], [-15.782, 1.156, 11.008], [-2.057, 5.611, 11.846], [-10.026, 5.618, 11.794], [-6.058, 3.358, 12.119], [-14.126, 3.328, 12.144], [-0.071, 2.839, 12.16], [-8.089, 2.824, 12.156], [-4.017, 2.83, 12.199], [-12.052, 2.832, 12.104], [-2.039, 2.271, 12.407], [-10.077, 2.28, 12.336], [-6.044, 0.088, 12.482], [-14.164, 0.069, 12.298], [-3.654, 4.506, 13.426], [-11.638, 4.557, 13.271], [-0.431, 4.534, 13.368], [-8.479, 4.501, 13.38], [-4.437, 1.634, 13.953], [-12.39, 1.788, 13.919], [-7.7, 1.614, 13.908], [-15.829, 1.738, 13.929], [-1.957, 2.87, 14.872], [-10.139, 2.908, 14.756], [-6.077, 5.244, 15.251], [-14.097, 5.314, 14.68], [0.013, 5.676, 15.049], [-8.222, 5.599, 15.121], [-3.971, 5.626, 15.156], [-12.01, 5.661, 14.878], [-1.979, 0.502, 15.397], [-10.12, 0.631, 15.288], [-6.142, 2.831, 15.15], [-14.076, 3.016, 14.948], [-3.559, 3.947, 16.38], [-11.963, 3.993, 16.059], [-0.218, 3.959, 16.274], [-8.35, 3.767, 16.155], [-8.702, 2.647, 18.059], [-6.249, 5.465, 17.776], [-15.615, 2.668, 18.065], [-12.106, 4.761, 18.136], [-20.122, 2.618, 18.182], [-17.981, 5.246, 17.591], [-9.31, 5.304, 20.884], [-6.589, 2.502, 20.984], [-14.904, 5.296, 20.879], [-12.112, 2.358, 20.873], [-20.142, 5.329, 20.995], [-17.6, 2.47, 21.061], [-9.412, 2.463, 23.784], [-6.722, 5.295, 23.784], [-14.793, 2.463, 23.784], [-12.102, 5.295, 23.784], [-20.174, 2.463, 23.784], [-17.483, 5.295, 23.784], [-9.412, 5.295, 26.558], [-6.722, 2.463, 26.558], [-14.793, 5.295, 26.558], [-12.102, 2.463, 26.558], [-20.174, 5.295, 26.558], [-17.483, 2.463, 26.558]]}, "structure_relaxed_by_DFT": {"cell_angstrom": [[0.0, 5.665, 0.0], [-16.143, 0.0, 0.0], [0.0, 0.0, 32.059]], "elements": ["O", "O", "O", "O", "La", "La", "O", "O", "Sc", "Sc", "Sc", "Sc", "O", "O", "La", "La", "O", "O", "O", "O", "O", "O", "O", "O", "La", "La", "O", "O", "Sc", "Sc", "Sc", "Sc", "O", "O", "La", "La", "O", "O", "O", "O", "O", "O", "O", "O", "La", "La", "O", "O", "Sc", "Sc", "Sc", "Sc", "O", "O", "La", "La", "O", "O", "O", "O", "O", "O", "O", "O", "La", "La", "O", "O", "Sc", "Sc", "Sc", "Sc", "O", "O", "La", "La", "O", "O", "O", "O", "Ca", "Ca", "Ca", "Ca", "Ca", "Ca", "Ca", "Ca", "Ca", "Ca", "Ca", "Ca", "Ca", "Ca", "Ca", "Ca", "Ca", "Ca", "Ca", "Ca", "Ca", "Ca", "Ca", "Ca"], "positions_angstrom": [[-4.155, 0.891, 5.501], [-12.227, 0.891, 5.501], [-7.952, 0.891, 5.5], [-16.024, 0.891, 5.5], [-2.018, 0.109, 6.211], [-10.09, 0.109, 6.211], [-6.054, 3.338, 6.114], [-14.126, 3.338, 6.114], [-16.042, 2.668, 6.434], [-7.97, 2.668, 6.434], [-4.138, 2.668, 6.433], [-12.209, 2.668, 6.433], [-2.018, 2.457, 6.499], [-10.09, 2.457, 6.499], [-6.055, 5.635, 6.536], [-14.126, 5.635, 6.536], [-3.653, 4.466, 7.526], [-11.725, 4.466, 7.526], [-0.382, 4.466, 7.526], [-8.454, 4.466, 7.526], [-4.447, 1.719, 8.154], [-12.518, 1.719, 8.154], [-7.659, 1.718, 8.153], [-15.73, 1.718, 8.153], [-2.019, 2.933, 8.971], [-10.09, 2.933, 8.971], [-6.054, 5.099, 9.076], [-14.125, 5.099, 9.076], [-16.12, 5.636, 9.234], [-8.049, 5.636, 9.234], [-4.059, 5.636, 9.233], [-12.13, 5.636, 9.233], [-2.018, 0.529, 9.326], [-10.09, 0.529, 9.326], [-6.054, 2.774, 9.602], [-14.125, 2.774, 9.602], [-3.618, 3.99, 10.446], [-11.69, 3.99, 10.446], [-0.418, 3.99, 10.446], [-8.489, 3.99, 10.446], [-4.44, 1.124, 11.02], [-12.519, 1.15, 10.957], [-7.649, 1.122, 10.998], [-15.776, 1.153, 10.976], [-2.068, 5.59, 11.863], [-10.019, 5.605, 11.858], [-6.046, 3.369, 12.025], [-14.136, 3.332, 12.04], [-0.055, 2.818, 12.176], [-8.057, 2.805, 12.174], [-4.036, 2.805, 12.218], [-12.069, 2.813, 12.11], [-2.036, 2.264, 12.37], [-10.074, 2.285, 12.295], [-6.048, 0.066, 12.517], [-14.159, 0.045, 12.317], [-3.681, 4.517, 13.372], [-11.684, 4.529, 13.224], [-0.434, 4.535, 13.317], [-8.417, 4.501, 13.32], [-4.441, 1.629, 13.933], [-12.469, 1.739, 13.872], [-7.635, 1.605, 13.871], [-15.791, 1.714, 13.919], [-1.974, 2.803, 14.889], [-10.138, 2.862, 14.759], [-6.068, 5.223, 15.232], [-14.114, 5.218, 14.656], [0.021, 5.607, 15.023], [-8.208, 5.557, 15.104], [-3.976, 5.568, 15.14], [-12.037, 5.62, 14.864], [-1.97, 0.474, 15.334], [-10.116, 0.55, 14.988], [-6.131, 2.747, 15.298], [-14.058, 2.936, 15.08], [-3.543, 3.928, 16.323], [-11.93, 3.979, 16.027], [-0.214, 3.927, 16.222], [-8.405, 3.774, 16.105], [-8.763, 2.734, 18.046], [-6.27, 5.545, 17.806], [-15.664, 2.758, 18.091], [-12.073, 4.858, 18.062], [-20.073, 2.705, 18.193], [-17.993, 5.312, 17.562], [-9.317, 5.38, 20.848], [-6.566, 2.582, 20.931], [-14.92, 5.375, 20.802], [-12.126, 2.43, 20.802], [-20.117, 5.396, 20.956], [-17.608, 2.538, 21.042], [-9.406, 2.52, 23.721], [-6.716, 5.352, 23.721], [-14.787, 2.52, 23.721], [-12.097, 5.352, 23.721], [-20.168, 2.52, 23.721], [-17.478, 5.352, 23.721], [-9.406, 5.352, 26.495], [-6.716, 2.52, 26.495], [-14.787, 5.352, 26.495], [-12.097, 2.52, 26.495], [-20.168, 5.352, 26.495], [-17.478, 2.52, 26.495]]}, "notes_on_the_results": {"warnings": ["The first layer's atoms have moved sideways against one another by 0.6 Å in rms, so that layer has turned or rearranged under the rest of the film, and the results are for that structure. In PET-MAD this placing takes 0.95 J/m² to part, against a median of 0.89 for all 16.", "The ceramic's top, from which the height is taken, is at its highest O, and 0.40 Å above the bare face's. Of the atoms in its outer 1 Å, 5 of 7 O have risen by 0.11 to 0.41 Å, 2 of 4 Sc have risen by 0.12 to 0.16 Å, 1 of 7 O has sunk by 0.31 Å, 1 of 2 La has sunk by 0.13 Å and 1 of 4 Sc has sunk by 0.12 Å. The rest have kept their heights within 0.1 Å."]}, "run_times": ["search of a film's placings with PET-MAD (104 atoms): 93 s on 16 vCPUs (Intel Xeon).", "r²SCAN+rVV10 relaxation of a slab, 5 runs (24 to 104 atoms): 29 to 774 s each on 16 vCPUs (AMD EPYC).", "r²SCAN+rVV10 levels of a slab (104 atoms): 146 s on 16 vCPUs (AMD EPYC)."]}